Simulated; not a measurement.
{"formula": "Pd2ZnAl8", "space_group": "C2/m", "property": "Bader charges", "method": {"name": "r²SCAN, with Bader's analysis of an all-electron density by linearised augmented plane waves (LAPW), on the structure that was relaxed by PAW", "program": "The DFT code, after a first analysis in the DFT code", "known_error": "LAPW is used since a first analysis by PAW showed a very flat density between the atoms. There a small change of the density can create, remove or multiply the electrons outside the atoms, and the DFT code warns that even a small error or strain can change an atom's charge by over 1 e. We give no figure for LAPW's own error, and these values are for one functional, one volume and one k-mesh, and for its default basis. A larger basis can still change or remove a faint maximum."}, "notes": ["Sites are numbered by element in the order of the structure's list, and are given only where an element's atoms differ by 0.05 e or more.", "A Bader charge is not an oxidation state: in a salt it's usually smaller, and in an alloy it also counts how the atoms share the space.", "Our own script averages the atoms' charges, and gives any maximum of the density on a bond between two like atoms of a non-metal or metalloid to those atoms.", "Electrons between the atoms, as in an electride, count as an atom's unless the density has a maximum there."], "values": {"mean_charges_e": {"Pd": -3.23, "Zn": -1.09, "Al": 1.05}, "charges_of_unlike_sites_e": {"Al1": 0.81, "Al2": 1.43, "Al3": 0.99}, "mean_basin_volumes_Å3": {"Pd": 30.0, "Zn": 19.5, "Al": 11.2}, "electrons_outside_the_atoms_per_formula_unit": 0.88}, "structure": {"cell": {"a": 7.015, "b": 14.036, "c": 4.776, "beta": 132.47}, "sites": [["Pd", "4g", 0, 0.3407, 0], ["Zn", "2a", 0, 0, 0], ["Al", "4h", 0, 0.1001, 0.5], ["Al", "4i", 0.4366, 0, 0.6849], ["Al", "8j", 0.2487, 0.3196, 0.7534]], "relaxed_in": "r²SCAN", "starting_structure": "a calculated one from the Alexandria database"}, "ground_state": {"method": "r²SCAN", "program": "dft", "energy_above_hull_meV_per_atom": 54, "magnetic_order": "none"}, "notes_on_the_results": {"notes": ["The density has maxima away from the nuclei, whose 0.88 electrons per formula unit belong to no atom.", "Of those electrons, 0.26 lie in a maximum that is faint: on the way to a nearby nucleus the density falls by only 0.43%. The charges of a formula unit's atoms add up to the electrons outside the atoms, and so depend on it too.", "All the electrons outside the atoms lie on bonds between two Al atoms. It's only by convention that they count as no atom's, since our script would give such a maximum between two Si atoms to those atoms.", "Without the faint maxima, the charge of one of Al's sites would be about 0.13 e lower, by a rough estimate that shares each maximum equally among its nearest atoms.", "A run by PAW on the same build, with a cutoff of 700 eV, has 0.85 electrons per formula unit outside the atoms, and the same charges within 0.03 e.", "The basins leave out 2% of the cell, where the density is under 0.001 electrons per bohr³ or belongs to no atom."]}, "run_times": {"this_property": ["r²SCAN single point with Bader charges (11 atoms, 540 k-points): 15 s on 16 vCPUs (AMD EPYC).", "r²SCAN all-electron LAPW single point with Bader charges (11 atoms, 540 k-points): 5.0 min on 4 vCPUs (Intel Xeon).", "r²SCAN single point with Bader charges (11 atoms, 540 k-points, 700 eV cutoff): 56 s on 4 vCPUs (Intel Xeon).", "Together these used 28 vCPU-minutes."]}}